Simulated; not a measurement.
{"series": "The resistivity of Sn in place of an atom in conductors for wiring (those whose own defects typically add over 60 µΩ·cm per at.%)", "what_changes": "the conductor, and the site in a compound", "about": "These values are gathered from the members' own records, and the series may have further members that aren't given here. A pair of members is compared in the methods that have both. The methods disagree on it if two put it in opposite orders, each by more than any stated margin, and it's otherwise too close to tell if one is within that margin. Signs are counted likewise. A percentage is null where the mean size is within the margin. Agreement between methods doesn't show that they're right.", "quantities": [{"quantity": "the added resistivity in the dilute limit, in µΩ·cm per at.%, as a mean over directions", "methods_and_checks": ["The cold residual resistivity of a lone relaxed defect, by plane-wave PAW DFT, with no spin–orbit coupling. This method passed its lab check on elemental metals. The main method differed from the measured residual resistivities of 67 solutes and vacancies, in 12 elemental metals, by 30% on average, where our limit for passing is 35%. The 6 vacancies were off by a factor of 1.6 on average (5 too high), and the 12 solutes in cobalt by a factor of 1.6 on average (11 too low). The worst was a magnetic solute, too low by a factor of 4.9 in r²SCAN, but within a quarter in three other functionals. The main method differed from 6 less certain values, among them Ru's only two, by a factor of 2.3 on average. We found no measurement for Rh, Ir or a compound."], "members": [{"member": "CoSi: Sn on the Co site", "note": "Its final runs have a smearing of 0.03 eV, in place of our usual 0.1, unless this note says otherwise. Defects add very much in this crystal, as they do in semimetals. The value is only the slope at vanishing concentration, with the pure, cold crystal's Fermi level. A whole at.% would shift and blur the bands, and may add far less, as it may at room temperature. The small cell's value is 45% higher, so the large one's may not have converged. Its r²SCAN energy of formation is about 0.7 eV lower than in the small cell, and so may not have converged. In r²SCAN, PBEsol, RPBE and LAK the program warns that the defect's disturbance fills the supercell.", "r²SCAN": 2840.0, "PBEsol": 2200.0, "RPBE": 2140.0, "LAK": 3700.0}, {"member": "CoSi: Sn on the Si site", "note": "Its final runs have a smearing of 0.03 eV, in place of our usual 0.1, unless this note says otherwise. Defects add very much in this crystal, as they do in semimetals. The value is only the slope at vanishing concentration, with the pure, cold crystal's Fermi level. A whole at.% would shift and blur the bands, and may add far less, as it may at room temperature. In LAK the program warns that the defect's disturbance fills the supercell.", "r²SCAN": 41.1, "PBEsol": 29.2, "RPBE": 31.8, "LAK": 62.6}, {"member": "MoSi2: Sn on the Mo site", "note": "Defects add very much in this crystal, as they do in semimetals. The value is only the slope at vanishing concentration, with the pure, cold crystal's Fermi level. A whole at.% would shift and blur the bands, and may add far less, as it may at room temperature. The small cell's value is 46% higher, so the large one's may not have converged. Its r²SCAN energy of formation is about 0.6 eV lower than in the small cell, and so may not have converged. In r²SCAN, PBEsol, RPBE and LAK the program warns that the defect's disturbance fills the supercell.", "r²SCAN": 339.0, "PBEsol": 283.0, "RPBE": 301.0, "LAK": 417.0}, {"member": "MoSi2: Sn on the Si site", "note": "Defects add very much in this crystal, as they do in semimetals. The value is only the slope at vanishing concentration, with the pure, cold crystal's Fermi level. A whole at.% would shift and blur the bands, and may add far less, as it may at room temperature. The small cell's value is 37% lower, so the large one's may not have converged.", "r²SCAN": 1.69, "PBEsol": 1.81, "RPBE": 1.8, "LAK": 1.59}], "agreement": {"margin": 0.1, "all methods": {"on_each_member's_sign": {"agree": 4, "disagree": 0}, "on_each_pair's_order": {"agree": 6, "disagree": 0}}, "PBEsol against r²SCAN": {"on_each_member's_sign": {"agree": 4, "disagree": 0}, "on_each_pair's_order": {"agree": 6, "disagree": 0}, "mean_difference": -177.0, "mean_absolute_difference_as_percent_of_the_mean_size": 22.0, "mean_absolute_difference_in_changes_between_members_as_percent_of_their_mean_size": 22.3}, "RPBE against r²SCAN": {"on_each_member's_sign": {"agree": 4, "disagree": 0}, "on_each_pair's_order": {"agree": 6, "disagree": 0}, "mean_difference": -187.0, "mean_absolute_difference_as_percent_of_the_mean_size": 23.2, "mean_absolute_difference_in_changes_between_members_as_percent_of_their_mean_size": 24.2}, "LAK against r²SCAN": {"on_each_member's_sign": {"agree": 4, "disagree": 0}, "on_each_pair's_order": {"agree": 6, "disagree": 0}, "mean_difference": 240.0, "mean_absolute_difference_as_percent_of_the_mean_size": 29.8, "mean_absolute_difference_in_changes_between_members_as_percent_of_their_mean_size": 29.9}}}]}